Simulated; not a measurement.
{"property": "adsorption energy", "adsorbate": "B2H6", "adsorbate_name": "diborane", "adsorbate_formula": "H6B2", "surface": "bare Ta(110)", "series": ["Adsorption of B2H6 on the close-packed faces of bare metals, changing the metal"], "definition": "The energy of the slab with one adsorbate, less those of the relaxed clean slab and the free adsorbate, so that a negative one means binding. It has no zero-point, thermal or spin–orbit term.", "method": "Plane-wave PAW DFT, with a dipole correction and Gaussian smearing of 0.2 eV, extrapolated to none. r²SCAN+rVV10 relaxed the slabs at a cutoff of 570 eV with a shifted 3×3 mesh. rev-vdW-DF2, vdW-DF2 and RPBE each relaxed the lowest structure and its references again, with no search of its own (so a looser form may be lower in it) and with the slab scaled to its own lattice, at 510 eV (570 for vdW-DF2). The free adsorbate is in a box, at Γ with 0.01 eV of smearing. The DFT code's cutoffs are the middle of a smooth edge, and its single points have its search for lower electronic states. The slab's runs have no spin.", "slab": "The slab was cut from the bulk crystal, with 4 atomic layers. The lowest 2 are held at the bulk's places. Its cell has 64 Ta, and one adsorbate on one side, which is 0.81 per nm².", "search": "The learned potential PET-MAD with D3 and another learned potential proposed poses from 240 starts and 48 further moves. DFT took a few steps in 11 trials, and went on to relax 6. The search was for the whole molecule, and didn't look for its reactions, whose products may lie much lower. Starts were put in contact, so a barrier may lie between the gas and a structure here.", "known_errors": "Against 21 measured energies of atoms, CH₃, CO and NO on late transition metals, most at a higher coverage than ours, r²SCAN+rVV10 failed our check. It missed them by 0.55 eV on average (23% of their mean), always binding too strongly, and changes between like cases by 0.14 eV (38%). The other methods' errors in the energies were 20% in rev-vdW-DF2, 8% in vdW-DF2 and 8% in RPBE. For CO and NO alone r²SCAN+rVV10's error was 51%, and it put CO on another site on 4 of 5 metals where it is measured on top. None of those adsorbates had B. Against the RPA on its own structures, on Cu, Ru, Mo and TiN, r²SCAN+rVV10 bound molecules more strongly by 0.42 eV on average (44%, in 38 cases), and atoms and radicals by 0.45 eV (12%, in 17). rev-vdW-DF2 did so by 21% and 13%. In 70 random cases, two searches that were at least as thorough as this one differed by over 0.05 eV in five (by up to 1.2 eV, or about 50%), and in a sixth only one of them found a minimum with the molecule whole. So a lower structure is missed in a few per cent or more. In 25 cases, 1.3 to 2 times the area moved the energy by 0.02 eV on average (1%), and 0.19 at most. On ten metallic faces two more held layers moved CO's and O's energies by 0.06 eV on average (2%), and by 0.13 at most.", "outcome": "No start stayed whole when DFT relaxed it, even one that began with no bond to the surface, so there is no value for the whole adsorbate. The rest is for the lowest product of those starts or of the same at other sites, which needn't be the lowest that there is.", "energy_of_that_product_eV": {"r²SCAN+rVV10": -5.26, "rev-vdW-DF2": -4.52, "vdW-DF2": -3.02, "RPBE": -3.8}, "agreement": "The 4 functionals agree on the sign. They span 2.24 eV, or 43% of r²SCAN+rVV10's value.", "in_r²SCAN+rVV10": {"geometry": {"about": "A bond here is a distance within 0.4 Å of the sum of two covalent radii, or 0.3 Å with H.", "binding": "It is split into 2 × BH2 (bonded to the surface's Ta) and 2 × H (bonded to the surface's Ta). Within the adsorbate 4 B–H bonds opened.", "bonds_to_the_surface": {"adsorbate B (which had bonds to 4 H) to surface Ta": {"ang": [2.28, 2.28, 2.46, 2.46, 2.46, 2.47], "bond_index_ICOBI": [0.45, 0.45, 0.33, 0.43, 0.32, 0.43]}, "adsorbate H (which had bonds to 2 B) to surface Ta": {"ang": [1.95, 1.95], "bond_index_ICOBI": [0.19, 0.19]}, "adsorbate H (which had bonds to 1 B) to surface Ta": {"ang": [2.02, 2.02, 2.02, 2.02, 2.05, 2.05], "bond_index_ICOBI": [0.26, 0.26, 0.23, 0.23, 0.24, 0.24]}}, "height_of_its_lowest_B_over_the_outermost_Ta_ang": 1.62, "its_most_changed_bonds_free_and_adsorbed_ang": {"B–H": [[1.313, 1.331], [1.313, 1.328], [1.188, 1.203], [1.188, 1.203]]}, "largest_move_in_the_slab_but_for_H_ang": {"Ta": 0.09}, "shortest_distance_to_its_periodic_images_ang": 3.96}, "rVV10's_term_within_the_whole_eV": -0.36, "bader_charges_e": {"net_on_the_adsorbate's_atoms": -2.89, "at_its_closest_bonds_before_and_after": {"adsorbate B (which had bonds to 4 H)": [1.89, 0.33], "adsorbate H (which had bonds to 2 B)": [-0.67, -0.59], "adsorbate H (which had bonds to 1 B)": [-0.61, -0.6], "surface Ta": [-0.13, 0.47]}}, "dipole_of_the_free_adsorbate_debye": 0.0, "work_function_clean_and_covered_eV": [4.98, 4.93], "d_band_centre_of_the_clean_site_from_the_fermi_level_eV": {"Ta": 1.24}, "other_relaxed_structures": [{"binding": "It is split into BH3 (bonded to the surface's Ta), BH2 (bonded to the surface's Ta) and H (bonded to the surface's Ta). Within the adsorbate 3 B–H bonds opened.", "energy_from_the_same_zero_eV": -4.78}], "structure": {"about": "In Å, from the slab's nearest atom, with z along the outward normal.", "cell_ang": [[11.41, 0.0, 0.0], [-3.803, 10.757, 0.0], [0.0, 0.0, 28.0]], "adsorbate": ["B -1.33 -0.94 1.60", "H -0.62 -3.71 1.03", "H 0.00 -1.03 1.65", "H -1.66 -1.56 2.58", "B -1.64 0.91 1.60", "H -1.31 1.53 2.58", "H -2.97 1.01 1.64", "H -2.34 3.67 1.03"], "nearest_atoms_of_the_slab": ["Ta 0.00 0.00 0.00", "Ta -2.96 -0.04 0.00", "Ta -1.93 5.34 -0.02", "Ta -1.02 -5.38 -0.02", "Ta -2.02 -2.68 0.00", "Ta -0.93 2.64 0.00", "Ta -3.84 2.67 0.05", "Ta 0.88 -2.72 0.05", "Ta -2.91 4.01 -2.25", "Ta -0.04 -4.05 -2.25", "Ta -5.81 0.02 -0.03", "Ta 2.85 -0.06 -0.03", "Ta -3.88 -5.40 -0.04", "Ta 0.93 5.35 -0.04"]}}, "as_the_other_functionals_relaxed_it": {"rev-vdW-DF2": {"lattice_longer_by_percent": 0.2, "bond_from_its_B_to_Ta_ang": 2.29}, "vdW-DF2": {"lattice_longer_by_percent": 2.7, "bond_from_its_B_to_Ta_ang": 2.32}, "RPBE": {"lattice_longer_by_percent": 1.4, "bond_from_its_B_to_Ta_ang": 2.3}}, "orbital_levels_from_the_vacuum_eV": {"about": "An empty level within 1.2 eV of the vacuum is left out.", "r²SCAN+rVV10": {"free_adsorbate": {"highest_filled": -8.14, "lowest_empty": -1.6}}}, "runs_below": "They are those on the slab with its adsorbate, and any that ran out of memory. The references' had like inputs, and are left out with their warnings. The first steps were stopped after six on purpose, which the DFT code can call a failure.", "run_times": ["relaxations with a learned potential, and not DFT (72 atoms): 28 s on one shared H100.", "search for poses with the learned potential PET-MAD-S 1.6.0 and D3 (72 atoms): 539 s on 16 vCPUs (AMD EPYC).", "run in the DFT code that needed more memory, 16 runs: 145 to 1,433 s each on 8 vCPUs (AMD EPYC, Intel Xeon).", "r²SCAN+rVV10 first steps from several poses in the DFT code, 3 runs (72 atoms): 1,424 to 4,935 s each on 16 vCPUs (AMD EPYC, Intel Xeon).", "r²SCAN+rVV10 relaxation, 6 runs (72 atoms): 679 to 3,724 s each on 16 vCPUs (AMD EPYC, Intel Xeon).", "r²SCAN+rVV10 single point, 2 runs (72 atoms): 710 to 758 s each on 16 vCPUs (AMD EPYC, Intel Xeon).", "rev-vdW-DF2 relaxation (72 atoms): 446 s on 16 vCPUs (Intel Xeon).", "rev-vdW-DF2 single point (72 atoms): 170 s on 16 vCPUs (Intel Xeon).", "vdW-DF2 relaxation (72 atoms): 881 s on 16 vCPUs (AMD EPYC).", "vdW-DF2 single point (72 atoms): 161 s on 16 vCPUs (AMD EPYC).", "RPBE relaxation (72 atoms): 563 s on 16 vCPUs (AMD EPYC).", "RPBE single point (72 atoms): 144 s on 16 vCPUs (AMD EPYC)."]}